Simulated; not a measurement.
{"property": "charge levels of a point defect", "host": "wurtzite AlN", "formula": "AlN", "space_group": "P6_3mc", "defect": "Mg on a site of Al", "symbol": "Mg_Al", "method": "The defects' values and the gaps are calculated by DFT, and not measured. The main ones are the hybrid HSE06's, with PBE0's and r²SCAN's beside them where those were obtained. The program is the DFT code, a plane-wave PAW code, at 420 eV, with one mean-value k-point in each supercell. In every functional the cell is held at r²SCAN's lattice, and the host's sites and the distances between them are r²SCAN's. At each charge r²SCAN relaxed many starts in the small cell (sites, bonds made or broken, spins and random moves), and the best of those in the main cell. HSE06 then relaxed the best few at the charges that might be stable, with further starts where a carrier might settle on one atom. PBE0, whose gap is wider, relaxed HSE06's lowest states again. Charged cells have Kumagai and Oba's correction (Phys. Rev. B 89, 195205), by our own code, with the static permittivity. Band edges are the perfect crystal's in the same functional, a hybrid's from a coarse mesh plus r²SCAN's change to a fine one, and they aren't shifted to the measured gap. As a check of the size, r²SCAN's lowest structures were relaxed again in the large cell. There is no spin–orbit coupling, dispersion term or vibrational energy. Each run's spin is collinear and fixed. Open shells with no net spin were tried only on dangling bonds in a covalent crystal, or where some moments had turned over by themselves. Holes on separate anions were mostly tried only with parallel spins, so their net spin is undecided.", "known_error": "Against 60 measured levels of pairs, most of them in Si and none a deep one in an oxide, this method's HSE06 missed by 0.09 eV on average and by at most 0.42, so close levels or spins may be in the wrong order, and 14 of the 60 came out metastable or at or beyond a band's edge. Against 18 measured binding energies HSE06 missed by 0.21 eV on average and by at most 0.74, nearly always binding too strongly. Other functionals' values weren't checked against measurements. Levels in wide-gap oxides and nitrides are probably less sure, since they move with the share of exact exchange. The large cell moved about 95% of r²SCAN's levels and bindings by 0.09 eV or less, though it tends to move a layered host's further. Searching 61 defects again, with three times the random moves, found a lower state in HSE06 for 5 of them, by 0.2 to 0.5 eV, and at 7 of 183 stable charges.", "definitions": "Each charge has the lowest sites, shape and spin that were found for it, so a level may join states on unlike sites. Levels are thermodynamic. Stable charges, structures and unlabelled values are HSE06's. A level at or just beyond an edge is of a localised state, and may lie inside the real gap, above all where HSE06's is too narrow. Another functional's values are for the same charges, from its own valence band, and may lie outside its own gap. They're left out where no such state was obtained in it, or its lowest isn't counted. A state isn't counted if a carrier has over 30% of its weight spread on the far half of the atoms, so shallow, hydrogen-like levels are missing, and such a donor or acceptor shows as charged across the gap. Nor is one in which the host breaks down at an extreme charge, by joining its anions with more holes than the parts bring or by further atoms leaving their sites, though most that have a milder charge's shape do count, as do most pairs with v_O at +2. Such states weren't searched in full. A state's energy is its cell's less the perfect cell's, with its electrons exchanged at the valence band's top and no reservoir for its atoms. Its nearest atoms are in Å from its middle. An atom's moment is the spin in its share of the cell, which can be a neighbour's dangling bond's. A small v is a vacancy.", "notes_with_values_in_HSE06_unless_they_name_another_method": [], "band_gap_eV": {"HSE06": 5.6, "PBE0": 6.32, "r2SCAN": 4.88}, "stable_charges_in_HSE06": [0, -1], "charge_transition_levels": [{"transition": "(0/-1)", "above_valence_band_eV": {"HSE06": 0.68, "PBE0": 1.04, "r2SCAN": 0.29, "r2SCAN_in_the_large_cell": 0.3}, "below_conduction_band_in_HSE06_eV": 4.92}], "states": [{"method": "HSE06", "charge": 2, "stable_for_fermi_levels_eV": null, "net_spin_μB": 3, "structure": "One Mg lies on a 4-fold site of Al, with 4 N at 2.05 to 2.13 Å. Its largest moments, in μB, are 0.56 on N, 0.56 on N, 0.54 on N and 0.51 on N.", "energy_eV": {"HSE06": -1381.784}, "of_which_Kumagai_Oba_correction_eV": 0.78}, {"method": "HSE06", "charge": 1, "stable_for_fermi_levels_eV": null, "net_spin_μB": 2, "structure": "One Mg lies on a 4-fold site of Al, with 4 N at 1.97 to 2.19 Å. Its largest moments, in μB, are 0.63 on N, 0.62 on N, 0.12 on N and 0.10 on N.", "energy_eV": {"HSE06": -1382.248}, "of_which_Kumagai_Oba_correction_eV": 0.201}, {"method": "HSE06", "charge": 0, "stable_for_fermi_levels_eV": [0.0, 0.68], "net_spin_μB": 1, "structure": "One Mg lies on a 4-fold site of Al, with 4 N at 1.99 to 2.25 Å. Its largest moments, in μB, are 0.67 on N.", "energy_eV": {"HSE06": -1382.249}, "of_which_Kumagai_Oba_correction_eV": 0, "nearest_atoms": ["Mg 0.00 0.00 0.00", "N -1.67 -0.97 -0.47", "N 1.67 -0.97 -0.47", "N 0.00 1.93 -0.47", "N 0.00 0.00 2.25"], "next_state_found": {"method": "HSE06", "higher_by_eV": {"HSE06": 0.08}, "net_spin_μB": 1, "structure": "One Mg lies on a 4-fold site of Al, with 4 N at 1.99 to 2.19 Å. Its largest moments, in μB, are 0.68 on N."}}, {"method": "HSE06", "charge": -1, "stable_for_fermi_levels_eV": [0.68, 5.6], "net_spin_μB": 0, "structure": "One Mg lies on a 4-fold site of Al, with 4 N at 2.02 to 2.05 Å.", "energy_eV": {"HSE06": -1381.574}, "of_which_Kumagai_Oba_correction_eV": 0.195, "nearest_atoms": ["Mg 0.00 0.00 0.00", "N -1.67 -0.96 -0.62", "N 1.67 -0.96 -0.62", "N 0.00 1.93 -0.62", "N 0.00 0.00 2.05"]}, {"method": "HSE06", "charge": -2, "stable_for_fermi_levels_eV": null, "net_spin_μB": 1, "structure": "One Mg lies on a 4-fold site of Al, with 4 N at 2.02 to 2.06 Å. No atom near it has a moment of 0.1 μB.", "energy_eV": {"HSE06": -1374.794}, "of_which_Kumagai_Oba_correction_eV": 0.748}], "search": {"charges_tried": [-3, -2, -1, 0, 1, 2, 3], "r2SCAN_relaxations_in_the_small_cell": 429, "r2SCAN_relaxations_in_the_main_cell": 26, "HSE06_relaxations": 11}, "host_crystal": {"lattice": "relaxed in r²SCAN", "primitive_cell_Å": ["3.1066 0.0000 0.0000", "-1.5533 2.6904 0.0000", "0.0000 0.0000 4.9785"], "atoms_Å": ["Al 0.0000 1.7936 0.0010", "Al 1.5533 0.8968 2.4902", "N 0.0000 1.7936 1.9008", "N 1.5533 0.8968 4.3900"], "static_permittivity_in_r2SCAN_xx_yy_zz": [7.7, 7.7, 9.1], "supercells": {"small": {"atoms": 72, "nearest_image_Å": 9.6}, "main": {"atoms": 160, "nearest_image_Å": 12.4, "matrix": [[-4, 0, 0], [1, -2, 2], [2, 5, 0]], "k_point": [0.188, 0.145, 0.25]}, "large": {"atoms": 320, "nearest_image_Å": 15.9}}}, "run_times": ["search of many r²SCAN relaxations, four at a time, in the small cell, 7 runs (72 atoms): 281 to 977 s each on 16 vCPUs (AMD EPYC).", "r²SCAN relaxation, in the main cell, 27 runs: 26 to 141 s each on 8 vCPUs (AMD EPYC).", "HSE06 band edges, in the primitive cell (4 atoms): 8 s on 32 vCPUs (AMD EPYC).", "r²SCAN band edges, in the primitive cell, 2 runs (4 atoms): 6 to 10 s each on 32 vCPUs (AMD EPYC).", "HSE06 relaxation, in the main cell, 12 runs: 5 to 11 s each on one H100.", "r²SCAN relaxation, in the large cell: 29 s on 32 vCPUs (AMD EPYC).", "r²SCAN relaxation, in the large cell, 4 runs: 4 to 8 s each on one H100.", "PBE0 relaxation, in the main cell, 5 runs: 4 to 9 s each on one H100.", "PBE0 band edges, in the primitive cell (4 atoms): 9 s on 32 vCPUs (AMD EPYC)."]}